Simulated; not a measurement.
{"formula": "Sr2Pt3AgGe4", "space_group": "P-4m2", "property": "plasma frequency and Fermi velocity", "method": {"name": "r²SCAN", "program": "The DFT code and BoltzTraP2 26.3.1", "known_error": "In our tests on 28 metals, its plasma frequencies missed the measured ones by 13% in the median and were mostly too high, most of all in the magnets Fe and FeSn, at 1.7 and 2.6 times the measured."}, "notes": ["BoltzTraP2 interpolated the bands from 252 irreducible k-points. The sums over the Fermi surface are at 300 K, without spin–orbit coupling. The plasma frequency is Drude's, unscreened. All electrons are taken to have one mean free path λ, which isn't calculated. Correlations that make electrons heavier are left out."], "structure": {"cell": {"a": 4.452, "c": 10.123}, "sites": [["Sr", "2g", 0, 0.5, 0.254], ["Pt", "1a", 0, 0, 0], ["Pt", "2g", 0, 0.5, 0.6187], ["Ag", "1b", 0.5, 0.5, 0], ["Ge", "1c", 0.5, 0.5, 0.5], ["Ge", "1d", 0, 0, 0.5], ["Ge", "2g", 0, 0.5, 0.8671]], "relaxed_in": "r²SCAN", "starting_structure": "a calculated one from the Alexandria database"}, "values": {"plasma_frequency_eV": 4.48, "rms_fermi_velocity_1e5_m_per_s": 5.98, "resistivity_times_mean_free_path_1e-16_ohm_m2": 15.3, "lowest_plasma_frequency_eV": 2.75, "highest_plasma_frequency_eV": 5.14, "resistivity_times_mean_free_path_along_best_axis_1e-16_ohm_m2": 11.7, "resistivity_times_mean_free_path_along_worst_axis_1e-16_ohm_m2": 40.3}, "ground_state": {"method": "r²SCAN", "program": "dft", "energy_above_hull_meV_per_atom": 22, "magnetic_order": "none"}, "notes_on_the_results": {"notes": ["The plasma frequency is 5.14 eV in the ab plane and 2.75 along c, with a root mean square of 4.48. On their own k-mesh, these sums have 0.43 states per eV and atom at the Fermi level.", "The resistivity times λ is 11.7 × 10⁻¹⁶ Ω m² in the ab plane and 40.3 along c, with a harmonic mean of 15.3."]}, "run_times": {"this_property": ["r²SCAN single point with band energies (10 atoms, 256 k-points, bands at 50 k-points): 44 s on 4 vCPUs (AMD EPYC).", "r²SCAN single point with band energies, 4 runs (10 atoms, 256 k-points): from 14 s (bands at 115 k-points) to 38 s (bands at 320 k-points) on 16 vCPUs (AMD EPYC), summing to 1.9 min.", "BoltzTraP2, band interpolation and Boltzmann transport, 3 runs (10 atoms, 7 bands): from 5 s (50 irreducible k-points) to 7 s (252 irreducible k-points) on 4 vCPUs (Intel Xeon), summing to 17 s.", "Together these used 34 vCPU-minutes."]}}